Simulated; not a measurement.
{"formula": "Li2Tl2NiF6", "space_group": "R-3m", "property": "magnetic ground state among collinear orders", "method": {"name": "r²SCAN+U (U = 2.4 eV on Ni)", "program": "dft", "known_error": "On oxides and halides with a U in our tests, it told rightly whether a magnet has a net moment or is an antiferromagnet in 158 of 184, missed measured ordered moments by 0.3 μB on average, and gave an order to 10 of 11 that really have none. Its competing phases and elements may have used any of our builds. Put on one zero, their energies agreed within 0.13 meV per atom in nine of ten, but about one magnetic run in fifty ended in another state."}, "notes": ["The moments are spins alone, and a site's is that within a sphere whose radius is about 0.4 of its atom's shortest bond.", "The values with spin–orbit coupling rest on a further run, with no atom moved and the spins started along c. All the others leave it out.", "In our tests on five chlorides and bromides, the gap in r²SCAN with a U was up to 1.5 eV too narrow. We have tested no fluoride, whose gap may be several eV too narrow.", "With spin–orbit coupling a gap in r²SCAN+U is usually too narrow, so it needn't be nearer the real one than the gap without."], "caution": "Some of these results are doubtful; see the notes after them.", "structure": {"cell": {"a": 5.855, "c": 15.947}, "sites": [["Li", "6c", 0, 0, 0.4056], ["Tl", "6c", 0, 0, 0.2151], ["Ni", "3a", 0, 0, 0], ["F", "18h", 0.1581, 0.8419, 0.0772]], "relaxed_in": "r²SCAN+U (U = 2.4 eV on Ni)", "starting_structure": "a calculated one from the Alexandria database"}, "values": {"magnetic_order": "antiferromagnetic", "kind_of_order_is_decided_in_this_method": false, "net_moment_μB_per_formula_unit": 0.0, "site_moments_μB": {"Ni": [1.76, -1.76]}, "with_spin_orbit": {"sizes_of_spin_moments_μB": {"Ni": 1.76}}, "without_it_on_the_same_k_points": {"sizes_of_spin_moments_μB": {"Ni": 1.76}}, "list_of_orders": [{"order": "the ground state's order (spins opposed in none of the Ni–Ni pairs at 5.86 Å and all at 6.30 Å)", "energy_meV_per_magnetic_atom": -0.4}, {"order": "spins opposed in 2/3 of the Ni–Ni pairs at 5.86 Å and 2/3 at 6.30 Å", "energy_meV_per_magnetic_atom": -0.3}, {"order": "spins opposed in 2/3 of the Ni–Ni pairs at 5.86 Å and 1/3 at 6.30 Å", "energy_meV_per_magnetic_atom": -0.2}, {"order": "parallel spins", "energy_meV_per_magnetic_atom": 0}]}, "ground_state": {"method": "r²SCAN+U", "program": "dft", "energy_above_hull_meV_per_atom": 75}, "notes_on_the_results": {"notes": ["By their coarse meshes of k-points, the list's energies can be several meV off.", "The lowest orders that were compared lie within 1 meV per magnetic atom of each other, so in this method the crystal would order only below about 10 K, if at all, unless other pairs of spins couple more strongly.", "The magnetic order is undecided, since the lowest states are too close to rank with confidence. One of them has a net moment of 2.0 μB per formula unit, and the values are for another. Spins are parallel out to 5.86 Å, and opposed in all of the Ni–Ni pairs at 6.30 Å and in all at 8.60 Å. The spins form alternating (001) layers, 5.3 Å apart.", "This is the lowest state found from five collinear starts. The list's distances and energies, per Ni, are from rougher runs with fewer k-points, on the structure relaxed from parallel spins. With the full k-points, and relaxed only where that promised a gain, this state lies 0.4 meV per Ni below parallel spins. Relaxing this order promised next to no gain, so its structure is the one to which the parallel start relaxed. The gap depends on the order: in r²SCAN+U and on the same k-points, another state, with a net moment of 2.0 μB per formula unit, has a gap that is 0.15 eV narrower. The list leaves out the state without moments, which lies at +3115."]}}